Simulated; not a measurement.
{"formula": "SrLaON", "space_group": "R3m", "property": "refractive index and optical absorption", "method": {"name": "r²SCAN by independent particles, moved to HSE06's gap, without excitons, local fields, phonons or spin–orbit coupling", "program": "dft", "known_error": "In our tests on 54 crystals with direct gaps over 1.2 eV, it missed the refractive index measured below the gap by 3% on average, while Abbe numbers were about a quarter too high, and absorption near the edge was often only half the measured."}, "notes": ["r²SCAN misplaces the f levels of La, so the transitions from or to them are unreliable.", "The onsets share the error of HSE06's gap. In our tests on 150 semiconductors to which it gave 1 to 4 eV, HSE06 missed the measured gap by 0.3 eV on average, and was up to about 1 eV too narrow in ionic ones.", "Coordinates of k are in the reciprocal axes of the conventional cell.", "The remaining notes are on the crystal's structure and ground state.", "The gap in r²SCAN is typically 20 to 30% too narrow, by our tests."], "caution": "Some of these results are doubtful; see the notes after them.", "structure": {"cell": {"a": 3.722, "c": 18.144}, "sites": [["Sr", "3a", 0, 0, 0], ["La", "3a", 0, 0, 0.4969], ["O", "3a", 0, 0, 0.2518], ["N", "3a", 0, 0, 0.7624]], "relaxed_in": "r²SCAN", "starting_structure": "a calculated one from the Alexandria database"}, "values": {"refractive_index_at_long_wavelengths": 2.25, "electronic_permittivity": 5.07, "refractive_index_at_589_nm": 2.39, "refractive_index_at_589_nm_by_polarisation": {"across c": 2.43, "along c": 2.3}, "birefringence_at_long_wavelengths": 0.098, "birefringence_at_589_nm": 0.134, "abbe_number": null, "onset_of_direct_absorption_at_1_per_μm_eV": 2.71, "onset_above_band_gap_eV": 0.03, "onset_of_direct_absorption_at_10_per_μm_eV": 3.28, "direct_absorption_at_589_nm_per_μm": 0, "efficiency_of_an_ideal_solar_cell_0.5_μm_thick_by_direct_absorption_percent": 8.5}, "ground_state": {"method": "r²SCAN", "program": "dft", "energy_above_hull_meV_per_atom": 29, "magnetic_order": "none"}, "notes_on_the_results": {"notes": ["Every transition is moved up by 0.72 eV, which makes the least direct gap 2.68 eV, as in HSE06. That is also its band gap.", "The transition across r²SCAN's least direct gap, at the zone-boundary point k = (0, 0.5, 1), is weak: its Kane energy 2|p|²/m is 0.46 eV, as a mean over polarisations (0.66 across c and 0.05 along c). That is summed over the 2 transitions within about 0.03 eV of the lowest. No transition at that point up to 3.0 eV higher has a mean Kane energy of 1 eV.", "Some polarisation reaches 1 per μm at 2.70 eV, and at 2.85 eV all of them do, a spread of 0.15 eV. By axis, it is first reached at 2.70 eV across c and 2.85 eV along c.", "Up to 10 eV, the mean ε₂, smoothed, has peaks of 5.7 at 6.0 eV, 4.8 at 7.0 eV, 5.2 at 8.6 eV and 7.1 at 9.4 eV.", "The mean index rises by 0.1514 from 656 to 486 nm, for an Abbe number of 9.2, which doesn't count, since the crystal absorbs at or near those wavelengths.", "Sunlight (AM1.5G) offers 4.2 mA/cm² above the band gap of 2.68 eV, of which a film 500 nm thick on a mirror, with no reflection at its front, absorbs 3.9. With only the radiative loss of a perfect absorber with that gap, a film's efficiency would be 8.5%.", "Spin–orbit coupling, which is left out, narrows the band gap by 0.07 eV, and may move the onsets by as much."]}, "run_times": {"this_property": ["HSE06 single point with band energies (4 atoms, 108 k-points, bands at 3 k-points): 12 s on 16 vCPUs (AMD EPYC).", "r²SCAN single point with independent-particle optics, 2 runs (4 atoms, 256 k-points): 9 s (1 k-point for the optics, 24 empty bands) and 82 s (33 empty bands) on 4 vCPUs (AMD EPYC).", "Together these used 9.3 vCPU-minutes."]}}